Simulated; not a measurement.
{"formula": "CuWO4", "space_group": "P-1", "property": "the elastic constants, and the bulk, shear and Young's moduli", "method": {"name": "small strains, starting from the crystal as relaxed in vdW-DF-cx", "program": "VASP 6.6.1", "run_in": "vdW-DF-cx", "as_run": ["VASP strained the relaxed crystal, in vdW-DF-cx."], "by_quantity": ["bulk modulus: vdW-DF-cx, Hill's mean"], "in_general": "The cell is strained slightly along each independent direction, its atoms are relaxed, and the elastic constants are read from the stresses, in the ground state's own method and magnetic order. The moduli are Hill's means for a dense polycrystal at 0 K. They say how a perfect crystal gives at first, and nothing of when it yields or breaks. Our DFT code, VASP or ABINIT gives the forces and stresses, and our own scripts fit the constants to them. Outside our DFT code they also relax the atoms, and they correct VASP's stress for its cutoff."}, "notes": ["VASP strained the relaxed crystal, in vdW-DF-cx."], "caution": "Some of these results are doubtful; see the notes after them.", "structure": {"cell": {"a": 4.682, "b": 4.882, "c": 5.871, "alpha": 87.7, "beta": 82.89, "gamma": 87.36}, "sites": [["Cu", "2i", 0.0033, 0.25, 0.3417], ["W", "2i", 0.4834, 0.253, 0.828], ["O", "2i", 0.2333, 0.9068, 0.3815], ["O", "2i", 0.2494, 0.4283, 0.6466], ["O", "2i", 0.2804, 0.9446, 0.9111], ["O", "2i", 0.2837, 0.4292, 0.1186]], "relaxed_in": "vdW-DF-cx", "starting_structure": "a measured one from the Crystallography Open Database"}, "values": {"bulk_modulus_in_GPa": 114, "shear_modulus_in_GPa": 54, "Young's_modulus_in_GPa": 140}, "notes_on_the_results": {"notes": ["Elastic constants in GPa (atoms relaxed under strains of about 1%, x along a and y in the plane of a and b): C₁₁ = 177, C₁₂ = 108, C₁₃ = 101, C₂₂ = 288, C₂₃ = 108, C₃₃ = 184, C₄₄ = 71.7, C₅₅ = 52.0, C₆₆ = 72.8, C₁₄ = −6.9, C₁₅ = −46.6, C₁₆ = −35.8, C₂₄ = −21.7, C₂₅ = −18.8, C₂₆ = −55.2, C₃₄ = −25.5, C₃₅ = −45.2, C₃₆ = −12.7, C₄₅ = 6.4, C₄₆ = 1.0, C₅₆ = −3.4.", "A polycrystal, by Hill's mean: bulk modulus 114 GPa, shear modulus 54.1 GPa, Young's modulus 140 GPa, Poisson's ratio 0.29. The crystal is so anisotropic that the mean is only a rough guide, since Reuss's and Voigt's bounds put the bulk modulus between 85.3 and 142 GPa."]}, "run_times": {"this_calculation": ["The learned potential PET-OMat, finite-difference Hessian to precondition DFT's relaxation, 13 runs (12 atoms): 8 to 10 s each on 4 vCPUs (Intel Xeon), summing to 2.0 min.", "VASP, vdW-DF-cx relaxation in a fixed cell for the elastic constants, 13 runs (12 atoms, 1,440 k-points, spin-polarised): from 98 min (2 steps) to 3.9 h (4 steps) on 16 vCPUs, summing to 40 h.", "Together these used 639 vCPU-hours."]}}